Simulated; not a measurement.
{"formula": "K4IrO4", "space_group": "C2/m", "property": "Mössbauer parameters", "of": {"nucleus": "193Ir"}, "method": {"name": "r²SCAN", "program": "dft", "known_error": "These runs use the DFT code's usual PAW data, as the ground state did."}, "notes": ["The hyperfine field rests on the calculated magnetic order, leaves out its orbital and dipolar parts, which can be as large, and isn't given as a value. It has hardly been tested at this nucleus, and may be several times off.", "Spin–orbit coupling is left out, which can move the gradients at and beside Ir. In our tests it moved some heavy elements' by next to nothing, and Bi's in Bi₂Se₃ by over half.", "The gradients are those of the magnetic state, whose order, uneven filling of the orbitals or slight distortion can give a site a gradient or an asymmetry that the structure's symmetry forbids.", "The gradient at Ir depends on how its open d shell is filled, which spin–orbit coupling, left out here, can change. In our tests on four salts of Fe with nearly degenerate d orbitals, the splittings were mostly 1.6 to 3 times too large.", "The remaining notes are on the crystal's structure and ground state.", "With spin–orbit coupling a gap in r²SCAN is usually too narrow, so it needn't be nearer the real one than the gap without.", "The magnetic orders were compared without spin–orbit coupling, which is strong on Ir, and can change which is lowest.", "r²SCAN can choose the wrong magnetic order, or give one to a crystal that really has none."], "caution": "The crystal's structure or ground state is in some doubt; see the notes after the results.", "structure": {"cell": {"a": 9.13, "b": 6.313, "c": 6.134, "beta": 105.58}, "sites": [["K", "4i", 0.192, 0, 0.586], ["K", "4i", 0.3783, 0, 0.1382], ["Ir", "2a", 0, 0, 0], ["O", "8j", 0.1102, 0.2137, 0.1993]], "relaxed_in": "r²SCAN", "starting_structure": "a calculated one from the Materials Project"}, "values": {"sites": {"Ir": {"isomer_shift_mm_per_s": 1.9, "quadrupole_splitting_mm_per_s": 8.5, "Vzz_1e21_V_per_m2": 55.1, "asymmetry": 0.01, "Vzz_axis": "at 90° to its shortest bond (to O)", "contact_hyperfine_field_T": null}}}, "ground_state": {"method": "r²SCAN", "program": "dft", "energy_above_hull_meV_per_atom": 0, "magnetic_order": "antiferromagnetic"}, "notes_on_the_results": {"notes": ["The parameters are for atoms at rest. Velocities are for the γ ray of 73 keV. The splitting has the sign of eQVzz, for the ground level's tabulated quadrupole moment Q of +751 mb (Stone, IAEA, INDC(NDS)-0833, 2021).", "At Ir the calculation gives a contact hyperfine field of size 81.9 T.", "By Löwdin's projections in the DFT code, Ir's d orbitals hold 7.01 electrons, and dxy + dx²−y² − (dxz + dyz)/2 − dz² is −0.76, with z along the axis of Vzz. These counts move charge from anions to cations, so they compare only between sites with like neighbours, and to about 0.03 electron. A positive imbalance makes Vzz more positive, but uneven p orbitals, which aren't counted, often outweigh it.", "The isomer shift is against Ir metal, from the density at the nucleus by a straight line that is fitted to the measured shifts of 7 sites. So few sites make the known error itself unsure, and five of them are complex ions, which we calculated in salts of our own choice.", "The remaining notes are on the crystal's structure and ground state.", "Without a U, the gap in r²SCAN of a compound with moments on an open d shell can be several times too narrow."]}, "run_times": {"this_property": ["r²SCAN single point with electric field gradients (18 atoms, 120 k-points, spin-polarised): 38 s on 16 vCPUs (Intel Xeon).", "r²SCAN single point (18 atoms, 120 k-points, spin-polarised): 40 s on 16 vCPUs (AMD EPYC).", "Together these used 21 vCPU-minutes."]}}